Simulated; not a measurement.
{"formula": "NaBaTbBr6", "space_group": "P-31c", "property": "band gap", "method": {"name": "HSE06, without phonons or spin–orbit coupling", "program": "our DFT code"}, "notes": ["HSE06's band edges were sought on its k-mesh, at points where the ground state's bands lie at or near their edges, and where its own levels pointed to a narrower gap. So a place that symmetry doesn't fix is usually taken from those bands, and is only rough.", "Real 4f levels can lie within the gap, and absorb light below it.", "Coordinates of k are in the reciprocal axes of the conventional cell.", "The remaining notes are on the crystal's structure and ground state.", "Tb is calculated as trivalent, with its 4f electrons held in the core, so their moment and levels are left out. Its PAW file is pslibrary's, regenerated with an added f projector that was set by agreement with VASP."], "structure": {"cell": {"a": 7.362, "c": 13.596}, "sites": [["Na", "2c", "1/3", "2/3", 0.25], ["Ba", "2b", 0, 0, 0], ["Tb", "2d", "2/3", "1/3", 0.25], ["Br", "12i", 0.0112, 0.3684, 0.6308]], "relaxed_in": "r²SCAN+rVV10", "starting_structure": "a calculated one from the Alexandria database"}, "values": {"band_gap_eV": 5.64, "gap_type": "indirect", "valence_top_at": "near k = (0.22, 0, 0)", "conduction_bottom_at": "M", "least_direct_gap_eV": 5.69, "least_direct_gap_at": "M"}, "ground_state": {"method": "r²SCAN+rVV10", "program": "our DFT code", "energy_above_hull_meV_per_atom": 46, "band_gap_eV": 4.89, "magnetic_order_without_4f_moments": "none"}, "notes_on_the_results": {"notes": ["At their nearest, the two edges' k-points lie 0.27 Å⁻¹ apart."], "on_the_method": {"known_error": "In our tests on ten ionic halides to which it gave 4 to 6 eV, HSE06 was 1.1 to 2.6 eV narrower than the measured band gap."}}, "run_times": {"this_property": ["Our DFT code, HSE06 single point with band energies (18 atoms, 12 k-points, bands at 3 k-points): 2.3 min on 16 vCPUs (Intel Xeon)."]}}